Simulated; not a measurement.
{"formula": "ScMnAl", "space_group": "Amm2", "property": "plasma frequency and Fermi velocity", "method": {"name": "r²SCAN", "program": "The DFT code and BoltzTraP2 26.3.1", "known_error": "In our tests on 28 metals, its plasma frequencies missed the measured ones by 13% in the median and were mostly too high, most of all in the magnets Fe and FeSn, at 1.7 and 2.6 times the measured."}, "notes": ["BoltzTraP2 interpolated the bands from 455 irreducible k-points. The sums over the Fermi surface are at 300 K, without spin–orbit coupling. The plasma frequency is Drude's, unscreened. All electrons are taken to have one mean free path λ, which isn't calculated. Correlations that make electrons heavier are left out.", "These are the figures of the magnetic order that is given, and can change much with that order.", "The remaining notes are on the crystal's structure and ground state.", "r²SCAN can give a metal moments that are too large, or that the real one lacks, and can choose the wrong order.", "r²SCAN's large moments on Mn made several metals' volumes over 5% too large in our tests."], "caution": "The crystal's structure or ground state is in some doubt; see the notes after the results.", "structure": {"cell": {"a": 8.582, "b": 5.382, "c": 9.067}, "sites": [["Sc", "4c", 0.1779, 0, 0], ["Sc", "4c", 0.3097, 0, 0.3319], ["Mn", "2a", 0, 0, 0.5013], ["Mn", "2b", 0.5, 0, 0.832], ["Mn", "4d", 0, 0.2427, 0.2583], ["Al", "4c", 0.2442, 0, 0.67], ["Al", "4e", 0.5, 0.2429, 0.0779]], "relaxed_in": "r²SCAN", "starting_structure": "a calculated one from the Alexandria database"}, "values": {"plasma_frequency_eV": 1.88, "rms_fermi_velocity_1e5_m_per_s": 1.98, "resistivity_times_mean_free_path_1e-16_ohm_m2": 30.7, "lowest_plasma_frequency_eV": 1.5, "highest_plasma_frequency_eV": 2.13, "resistivity_times_mean_free_path_along_best_axis_1e-16_ohm_m2": 25.3, "resistivity_times_mean_free_path_along_worst_axis_1e-16_ohm_m2": 43.2, "spin_polarisation_of_current_percent": -3}, "ground_state": {"method": "r²SCAN", "program": "dft", "energy_above_hull_meV_per_atom": 23, "magnetic_order": "ferrimagnetic", "kind_of_order_is_decided_in_this_method": false}, "notes_on_the_results": {"notes": ["The plasma frequency is 2.13 eV along c, 1.96 along b and 1.50 along a, with a root mean square of 1.88.", "The resistivity times λ is 25.3 × 10⁻¹⁶ Ω m² along c, 28.5 along b and 43.2 along a, with a harmonic mean of 30.7.", "The mean plasma frequency is 1.31 eV for the majority spin and 1.35 eV for the minority spin, which add in squares. In these sums the two spins have 0.31 and 0.29 states per eV and atom, with root-mean-square velocities of 1.93 and 2.03 × 10⁵ m/s. With one relaxation time, the current's spin polarisation is 3%, in favour of the minority spin.", "The remaining notes are on the crystal's structure and ground state.", "The crystal lies 23 meV per atom above another structure of this formula, one from our own calculations in space group P4_122.", "The magnetic order is undecided, since the lowest states are too close to rank with confidence."]}, "run_times": {"this_property": ["r²SCAN single point with band energies, 5 runs (12 atoms, 480 k-points, spin-polarised): from 45 s (bands at 78 k-points) to 3.1 min (bands at 320 k-points) on 16 vCPUs (Intel Xeon), summing to 9.4 min.", "BoltzTraP2, band interpolation and Boltzmann transport, 3 runs (12 atoms, 16 bands): from 5 s (78 irreducible k-points) to 5 s (455 irreducible k-points) on 4 vCPUs (Intel Xeon), summing to 15 s.", "Together these used 2.5 vCPU-hours."]}}